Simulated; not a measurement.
{"formula": "Sr2SnSbS5", "space_group": "Cmc2_1", "property": "Mössbauer parameters", "of": {"nucleus": "119Sn"}, "method": {"name": "r²SCAN+rVV10", "program": "dft", "known_error": "In our tests its isomer shifts missed 27 measured ones by 0.12 mm/s on average, and its splittings were typically a quarter off, and too large for tin(II)."}, "notes": ["The parameters are for atoms at rest. Velocities are for the γ ray of 23.87 keV. The splitting has the sign of eQVzz, for the excited level's tabulated quadrupole moment Q of −132 mb (Stone, IAEA, INDC(NDS)-0833, 2021).", "The isomer shift is against CaSnO₃ or SnO₂, from the density at the nucleus by a straight line that is fitted to the measured shifts of 27 sites. How well it ranks similar crystals hasn't been tested.", "Spin–orbit coupling is left out, which can move the gradients at and beside Sn and Sb. In our tests it moved some heavy elements' by next to nothing, and Bi's in Bi₂Se₃ by over half."], "structure": {"cell": {"a": 4.349, "b": 17.538, "c": 11.864}, "sites": [["Sr", "4a", 0, 0.1127, 0], ["Sr", "4a", 0, 0.1275, 0.3783], ["Sn", "4a", 0, 0.4432, 0.2324], ["Sb", "4a", 0, 0.2199, 0.6599], ["S", "4a", 0, 0.0387, 0.6375], ["S", "4a", 0, 0.2832, 0.0212], ["S", "4a", 0, 0.3149, 0.327], ["S", "4a", 0, 0.3588, 0.6852], ["S", "4a", 0, 0.4946, 0.9155]], "relaxed_in": "r²SCAN+rVV10", "starting_structure": "a calculated one from the Alexandria database"}, "values": {"sites": {"Sn": {"isomer_shift_mm_per_s": 2.2, "quadrupole_splitting_mm_per_s": 0.89, "Vzz_1e21_V_per_m2": -9.85, "asymmetry": 0.74, "Vzz_axis": "along c"}}}, "ground_state": {"method": "r²SCAN+rVV10", "program": "dft", "energy_above_hull_meV_per_atom": 92, "magnetic_order": "none"}, "notes_on_the_results": {"notes": ["By Löwdin's projections, Sn's valence shell holds 1.39 s and 1.97 p electrons, of which the p orbital along the axis of Vzz holds 0.70 electrons, and the two across it 0.63 each on average. These counts move charge from anions to cations, so they compare only between sites with like neighbours, and to about 0.03 electron. In our tests an imbalance of under 0.2 electron followed the gradient poorly. In a few test crystals an s electron was worth about +3.6 mm/s of shift, and a p electron −0.4."]}, "run_times": {"this_property": ["r²SCAN+rVV10 single point with electric field gradients, 2 runs (18 atoms): 24 s (240 k-points) and 48 s (450 k-points) on 16 vCPUs (AMD EPYC).", "r²SCAN+rVV10 single point (18 atoms, 240 k-points): 46 s on 16 vCPUs (AMD EPYC).", "Together these used 31 vCPU-minutes."]}}